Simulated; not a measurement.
{"film": "amorphous In–Ga–Zn oxide (In:Ga:Zn = 2:2:1)", "defect": "one N in place of an O", "series": "N atoms in place of O in amorphous In–Ga–Zn oxide (In:Ga:Zn = 2:2:1), from site to site", "method": "Plane-wave PAW DFT in our DFT code, at the one k-point (¼, ¼, ¼) and at the film's own fixed lattice. r²SCAN found the structures, with the middle of a smooth cutoff at 330 eV in the searches and then at 540 eV. HSE06, DD-PBE0 and HISS are single points at those structures, at 510 eV. DD-PBE0 has 1/ε∞ = 0.278 of exact exchange, by the film's calculated ε∞, and HISS is a double range-separated hybrid. An even number of electrons was relaxed without spin, and then tested for a lower magnetic state in r²SCAN, but not in the hybrids. \"HSE06, relaxed\" is no single point, but has each structure converged again in HSE06. At each charge DFT relaxed starting structures about the site. Where a first round of those gave a form of the wanted sort, with an even number of electrons, a learned potential proposed more. The lowest form of that sort was taken, which needn't be the lowest in the cell. Where hops were searched, it then settled, step by step, into any lower minimum that it reaches with its charge kept, either over less than 0.2 eV or, if that minimum is no hop away, by a way no higher than its lowest hop. The film wasn't annealed about it. At −1 it's the ion N³⁻ at the chosen O's site, or within 2.5 Å of it. At 0 that N has one hole, and at +1 it's bonded to a neighbouring O, wherever the two then lie. A lone N with two holes, or one that is bonded to several O, wasn't searched. A single hole counts as trapped if two atoms have at least 0.45 of its spin in r²SCAN, by Hirshfeld's moments. r²SCAN tends to spread a hole, and to distort the film too little about it. It may find none where a hybrid would, and the hybrids' single points may bind one too weakly. That, or a missed form, would make the correlation energy U too low. A formation energy has the Fermi level at the same method's conduction edge, counts N from ½N₂ and O from ½O₂ at rest, and has Kumagai and Oba's correction for a charge's images. A level (q/q′) is the Fermi level at which those charges' lowest forms tie. Unless they say otherwise, levels are counted from the same method's conduction edge in the perfect cell, with its atoms at rest, so a positive one is in the band. The valence edge is that cell's highest filled level, and a level under it means that the holes would rather be in the band. Two charges' forms may lie at different places, and what is calculated from both then includes the energy of that move. The edges are from a 2×2×2 mesh through Γ. Electrons that spread over more than a quarter of the atoms are the band's, and give no value. Atoms' charges and spins, lengths and harmonic wavenumbers are r²SCAN's, the last with all but the defect's own atoms held. A free energy adds the ideal gases, those atoms' modes and an O₂'s spin states, less the chosen O's three modes for each O of the film that those atoms include or replace, and no other change in the film's vibrations or edges. To see whether the glass itself had relaxed, each of r²SCAN's forms was undone and relaxed, which can miss a gain. A form one hop away wasn't, and may include one. It's the end of a hop that was recorded, and others may end lower. In, Ga and Zn count as bonded to O, F or N within 2.65, 2.35 and 2.5 Å, and to Cl within 0.35 more. Two anions are bonded within 2.1 Å, or 2.3 with Cl. A metal's count of O leaves out an added O₂. Its bond to O is broken or made if it passes that length by 0.15 Å on both sides. Coordinates are in Å from the middle of the defect's anions, or from the O that has most of a lone hole, as are a form's distances to the chosen site and to other forms. The film's change leaves out any atom that is added or taken out, with its bonds.", "film's_making": "The film is modelled by 8 cubic, periodic and stoichiometric cells of 168 atoms, with no surface and no hydrogen of their own. A learned potential cooled each from a melt, at 10 K/ps from 1,900 to 700 K, at no pressure. r²SCAN relaxed the cells to zero pressure, though a cube keeps a shear stress of about 1 GPa, and aged them: it put a vacancy (neutral, and +2) or a proton at each O, or a hydride beside each metal atom, relaxed, undid that and relaxed again, and kept any form that was over 0.04 eV lower with no O–O or metal–metal bond. A wider search can still find lower ones. A sputtered or ALD film isn't made so, and its structure may differ.", "known_errors": "At 30 sites of ten such defects in three compositions, r²SCAN's search was repeated with up to twice the starts and other random shakes. Of their 55 forms, 51 kept their energy within 0.05 eV. The other four differed by 0.3 to 0.5 eV (20 to 35% of r²SCAN's mean gap), two each way, so a search can miss a lower form. In cells four times as large, relaxed again in r²SCAN at the lower cutoff and with no new search, 55 formation energies moved by 0.13 eV, and 39 levels by 0.12 (root mean squares; both about 9% of that gap). Those of charged added O, of two holes and of two trapped electrons moved by up to 0.5. At the same structures, 16 r²SCAN levels differed in VASP by 0.04 eV, and 47 formation energies by 0.08 (root mean squares; 3 and 6% of that gap). From each method's conduction edge, 27 two-electron levels of added O, and of N, F or Cl in an O's place, lay on average 0.60 eV higher in r²SCAN than in the RPA with G₀W₀'s edge, and 0.42 higher in HSE06 (20 and 14% of G₀W₀'s gap). DD-PBE0's and HISS's differed from the RPA's by 2 and 4% of it (root mean squares).", "lab_check": "No energy or level of this defect in an amorphous film was compared with a measurement, so those and their trends with composition are unchecked. In crystals, the enthalpies of making Zn₃N₂, GaN and InN from their metals' oxides and N₂, with O₂ given off, were compared with measured ones, at 298 K and with r²SCAN's harmonic modes. HSE06's were 8% too low (0.39 eV for each N; a root mean square), which misses our bar of 0.2 eV, DD-PBE0's 8%, r²SCAN's 6% and HISS's 3%. HSE06's changes between metals were off by 22% of the measured changes, within our bar of 50%. In crystalline ZnO, the (0/−1) level's depth under the conduction edge was compared with a measured optical threshold. HSE06's was 45% too shallow (0.95 eV), which misses our bar of 0.3 eV, r²SCAN's 72%, DD-PBE0's 30% and HISS's 27%, though a threshold can overstate a level's depth. There HSE06 puts most of the neutral form's hole on N, as is observed. The level's change between oxides is unchecked. HSE06's gap of amorphous InGaZnO₄ is 21% under measured ones, and DD-PBE0's and HISS's are 8 to 9% over.", "cell": {"atoms": "In28 Ga28 Zn14 O98", "side_Å": 13.03, "film's_density_g/cm³": 5.88}, "site": "cell 6, site 84 (InGa2), an O that was chosen at random, apart from its cell's others", "that_O_in_the_perfect_film": {"its_metals_(and_how_many_O_each_has)": "Ga at 1.83 Å (4 O), Ga at 1.87 Å (5 O), In at 2.19 Å (5 O)", "Bader_charge_e": -1.32, "electron's_potential_energy_over_the_mean_at_O_eV": 0.11, "atoms_within_3.5_Å_of_it_xyz": "O 0.00 0.00 0.00; Ga 0.67 -0.96 -1.40; Ga 0.82 1.53 0.70; In 0.95 -1.27 1.51; O 0.85 0.70 2.43; O 1.44 -2.31 -0.35; O 2.65 0.75 0.51; O -0.85 -1.28 -2.37; Ga -2.30 -0.37 -1.65; O -2.10 1.43 -1.40; O -0.89 2.51 1.21; O -2.87 -0.62 0.13; O -0.91 -2.27 1.76; O 2.07 -0.27 -2.30; Ga -2.35 -1.17 1.86; In -2.73 1.57 0.70; O 1.25 3.04 -0.27"}, "cell's_gap_eV": {"r²SCAN": 1.48, "HSE06": 2.6, "DD-PBE0": 3.57, "HISS": 3.51, "HSE06, relaxed": 2.67}, "calculated_static_permittivity_in_the_correction": 12.5, "charges": [{"charge": "+1", "starting_structures": "33, of which 1 shared their charge with a band, or had no bond to hold it", "it_is": "N bonded to an O", "bonds": ["O–N at 1.511 Å"], "its_anions": [{"atom": "O", "its_metals_(and_how_many_O_each_has)": "Ga at 2.02 Å (5 O), In at 2.26 Å (6 O)", "Bader_charge_e": -0.88}, {"atom": "N", "its_metals_(and_how_many_O_each_has)": "Ga at 1.86 Å (3 O), Ga at 1.89 Å (4 O)", "Bader_charge_e": -0.99}], "from_the_chosen_site_Å": 1.23, "film's_change": {"furthest_move": "O by 0.97 Å", "move_over_0.5_Å": "2 O and 1 Ga", "bonds_broken": "2 In–O", "bonds_made": "2 In–O and 1 Ga–O"}, "atoms_within_3.5_Å_xyz": "O -0.63 0.25 -0.34; N 0.63 -0.25 0.34; Ga 1.52 -1.43 -0.78; Ga -1.50 -1.54 -0.75; Ga 1.63 1.03 1.31; In -1.80 0.90 1.47; O -2.11 -1.26 1.02; O 0.03 -2.17 -1.60; O -0.08 2.00 1.97; In 1.69 -1.81 2.22; O 2.07 2.61 0.46; O 1.64 0.13 3.01", "its_own_atoms'_wavenumbers_cm⁻¹": [829, 778, 433, 400, 357, 243], "highest_filled_Kohn–Sham_level,_where_it's_over_the_valence_edge_and_lies_at_the_defect,_from_the_conduction_edge_eV": {"r²SCAN": -0.84, "HSE06": -1.8, "DD-PBE0": -2.76, "HISS": -2.69, "HSE06, relaxed": -1.74}, "formation_energy_eV": {"r²SCAN": 5.68, "HSE06": 5.95, "DD-PBE0": 6.43, "HISS": 6.74, "HSE06, relaxed": 5.98}, "of_which_the_images'_correction_in_r²SCAN_eV": 0.11, "to_add_for_a_free_energy_eV": {"against": "1 bar of N₂ and 0.2 bar of O₂"}}, {"charge": "0", "starting_structures": "6, of which 1 shared their charge with a band, or had no bond to hold it", "its_anions": [{"atom": "N", "its_metals_(and_how_many_O_each_has)": "Ga at 1.86 Å (3 O), Ga at 1.89 Å (4 O), In at 2.16 Å (4 O)", "Bader_charge_e": -1.19, "spin": 0.72}], "atoms_with_at_least_0.1_of_the_hole's_spin": [{"atom": "N", "its_metals_(and_how_many_O_each_has)": "Ga at 1.86 Å (3 O), Ga at 1.89 Å (4 O), In at 2.16 Å (4 O)", "Bader_charge_e": -1.19, "spin": 0.72, "is_the_defect's_own_atom": true}], "from_the_chosen_site_Å": 0.12, "film's_change": {"furthest_move": "O by 0.10 Å"}, "atoms_within_3.5_Å_xyz": "N 0.00 0.00 0.00; Ga 0.54 -1.04 -1.44; Ga 0.68 1.59 0.77; In 0.80 -1.28 1.54; O 2.51 0.75 0.52; O 0.76 0.76 2.49; O 1.30 -2.40 -0.38; O -1.00 -1.31 -2.40; O -2.22 1.40 -1.37; Ga -2.43 -0.39 -1.65; O -2.91 -0.63 0.16; O -1.05 2.53 1.25; O 1.97 -0.36 -2.31; O -1.06 -2.30 1.85; O 1.12 3.09 -0.21; In -2.85 1.56 0.73; Ga -2.48 -1.18 1.91", "formation_energy_eV": {"r²SCAN": 4.97, "HSE06": 5.06, "DD-PBE0": 5.08, "HISS": 5.18, "HSE06, relaxed": 5.06}}, {"charge": "−1", "starting_structures": "25", "it_is": "a nitride ion", "its_anions": [{"atom": "N", "its_metals_(and_how_many_O_each_has)": "Ga at 1.85 Å (3 O), Ga at 1.88 Å (4 O), In at 2.12 Å (4 O)", "Bader_charge_e": -1.57}], "from_the_chosen_site_Å": 0.21, "film's_change": {"furthest_move": "O by 0.34 Å"}, "atoms_within_3.5_Å_xyz": "N 0.00 0.00 0.00; Ga 0.74 -0.90 -1.44; Ga 0.93 1.54 0.56; In 1.03 -1.23 1.39; O 1.13 0.87 2.37; Ga -2.14 -0.29 -1.83; Ga -2.11 -1.08 1.56; O -2.81 -0.56 -0.10; O 1.55 -2.37 -0.53; O -0.73 -1.23 -2.55; O -1.96 1.51 -1.59; O -0.77 2.64 1.10; O 2.83 0.82 0.38; O -0.80 -2.32 1.72; In -2.53 1.62 0.53; O 2.15 -0.24 -2.39; O -2.17 0.53 2.55; O 1.40 3.09 -0.38", "its_own_atoms'_wavenumbers_cm⁻¹": [749, 517, 488], "highest_filled_Kohn–Sham_level,_where_it's_over_the_valence_edge_and_lies_at_the_defect,_from_the_conduction_edge_eV": {"r²SCAN": -0.67, "HSE06": -1.5, "DD-PBE0": -2.42, "HISS": -2.24, "HSE06, relaxed": -1.61}, "formation_energy_eV": {"r²SCAN": 4.55, "HSE06": 4.32, "DD-PBE0": 3.95, "HISS": 4.19, "HSE06, relaxed": 4.27}, "of_which_the_images'_correction_in_r²SCAN_eV": 0.12, "to_add_for_a_free_energy_eV": {"against": "1 bar of N₂ and 0.2 bar of O₂", "100 °C": -0.06}}], "between_the_charges'_forms_in_r²SCAN_Å": {"+1 and 0": 1.3, "+1 and −1": 1.2, "0 and −1": 0.3}, "levels_from_the_conduction_edge_eV": {"(+1/−1)": {"r²SCAN": -0.56, "HSE06": -0.82, "DD-PBE0": -1.24, "HISS": -1.27, "HSE06, relaxed": -0.85}, "(+1/0)": {"r²SCAN": -0.71, "HSE06": -0.89, "DD-PBE0": -1.35, "HISS": -1.56, "HSE06, relaxed": -0.92}, "(0/−1)": {"r²SCAN": -0.41, "HSE06": -0.74, "DD-PBE0": -1.13, "HISS": -0.99, "HSE06, relaxed": -0.79}}, "those_levels_over_the_valence_edge_eV": {"(+1/−1)": {"r²SCAN": 0.91, "HSE06": 1.79, "DD-PBE0": 2.33, "HISS": 2.24, "HSE06, relaxed": 1.81}, "(+1/0)": {"r²SCAN": 0.76, "HSE06": 1.71, "DD-PBE0": 2.22, "HISS": 1.95, "HSE06, relaxed": 1.75}, "(0/−1)": {"r²SCAN": 1.07, "HSE06": 1.86, "DD-PBE0": 2.44, "HISS": 2.52, "HSE06, relaxed": 1.88}}, "correlation_energy_U,_the_second_electron's_level_less_the_first's_eV": {"r²SCAN": 0.3, "HSE06": 0.15, "DD-PBE0": 0.22, "HISS": 0.57, "HSE06, relaxed": 0.13}, "stablest_of_these_charges_at_the_conduction_edge,_before_any_hop": {"r²SCAN": "−1", "HSE06": "−1", "DD-PBE0": "−1", "HISS": "−1", "HSE06, relaxed": "−1"}, "those_methods_agree_on_it": true, "note_on_the_runs": "A run of rough relaxations has up to four, with the time of all and the steps of the longest.", "run_times": ["rough r²SCAN relaxations of a search, in our DFT code, 31 runs (168 atoms): 69 to 3,545 s each on 4 vCPUs (AMD EPYC, Intel Xeon).", "relaxations with a learned potential, and not DFT, 2 runs (168 atoms): 7 s each on one shared H100.", "r²SCAN relaxation and single point, in our DFT code, 5 runs (168 atoms): 183 to 840 s each on 8 vCPUs (AMD EPYC, Intel Xeon).", "single points in HSE06, DD-PBE0, HISS, with the search for lower states, in our DFT code, 3 runs (168 atoms): 42 to 98 s each on one H100.", "HSE06 relaxation and single point, in our DFT code, 3 runs (168 atoms): 34 to 49 s each on one H100.", "r²SCAN force constants by finite differences, in our DFT code, 3 runs (168 atoms): 216 to 441 s each on 8 vCPUs (AMD EPYC, Intel Xeon).", "the molecule N₂ in each method, with its modes, in our DFT code (2 atoms): 272 s on 8 vCPUs (Intel Xeon).", "the molecule O₂ in each method, in our DFT code (2 atoms): 53 s on one H100.", "rough r²SCAN relaxations of a search, in our DFT code (168 atoms): 37 s on 8 vCPUs (AMD EPYC).", "single points in HSE06, DD-PBE0, HISS, with the search for lower states, in our DFT code (168 atoms): 38 s on one H200.", "HSE06 relaxation and single point, in our DFT code (168 atoms): 22 s on one H200.", "single points in r²SCAN, HSE06, DD-PBE0, HISS, with the search for lower states, in our DFT code (168 atoms): 126 s on one H200.", "single points in HSE06, with the search for lower states, in our DFT code (168 atoms): 36 s on one H200."]}